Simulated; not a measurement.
{"formula": "VMo7", "space_group": "R-3m", "property": "orbital make-up of the electronic states", "method": {"name": "r²SCAN, with Löwdin's projections of the states", "program": "our DFT code", "known_error": "In our tests on 61 crystals, our DFT code and VASP agreed within 0.05 eV on a centre and 1 point on a share nine times in ten, but another choice of orbitals often changes a share by 10 to 60% of itself, and typically moves a centre by 0.1 eV, or by 0.3 for an early metal's d and 0.7 for a metal's p."}, "notes": ["Our DFT code projects the states on free atoms' orbitals, made orthogonal by Löwdin's method, and our own script averages over energy, so counts and shares are approximate.", "A shell's centre is the mean energy of the middle 80% of its filled states, over all its element's atoms, and its marks are the means around their 10% and 90% points. Its count includes its share of the bonds, so a formally empty shell has one too.", "Energies are from the Fermi level, and states are counted down to −17 eV. A shell may have gaps between its marks, so its centre is a mean and needn't be a level. Weight in a distant band can pull a mark far out, and the centre too.", "Densities of states are of both spins, and are converged to about 5%, except beside narrow peaks and in dips. Those at the Fermi level are averaged over about 0.1 eV, so beside a steep edge they take in its tail.", "The rest of the states lies in shells that aren't named, such as most elements' outer s, or in no orbital, as between the atoms. Most metals' empty p shells aren't projected on, so their neighbours' counts and shares take in part of that weight."], "structure": {"cell": {"a": 8.848, "c": 10.847}, "sites": [["V", "6c", 0, 0, 0.1248], ["Mo", "6c", 0, 0, 0.3742], ["Mo", "18h", 0.1659, 0.8341, 0.2081], ["Mo", "18h", 0.1657, 0.8343, 0.958]], "relaxed_in": "r²SCAN", "starting_structure": "a calculated one from the Alexandria database"}, "values": {"filled_shells": {"V 3d": {"electrons_per_atom": 3.8, "centre_eV": -1.88, "lower_mark_eV": -3.9, "upper_mark_eV": -0.6}, "Mo 4d": {"electrons_per_atom": 5.2, "centre_eV": -2.83, "lower_mark_eV": -4.6, "upper_mark_eV": -1.0}}, "states_at_the_fermi_level_per_eV_per_atom": 0.49, "mean_states_per_eV_per_atom_in_ranges_from_the_fermi_level": {"−1.5 to 0 eV": 0.8, "−0.3 to 0 eV": 0.51, "0 to 0.3 eV": 0.52, "0 to 1.5 eV": 0.88}, "shares_at_the_fermi_level_percent": {"Mo 4d": 69, "V 3d": 16, "the rest": 15}, "states_at_the_fermi_level_per_eV_per_atom_of_its_element": {"V 3d": 0.63, "Mo 4d": 0.38}}, "ground_state": {"method": "r²SCAN", "program": "our DFT code", "energy_above_hull_meV_per_atom": 1, "magnetic_order": "none"}, "notes_on_the_results": {"notes": ["Within 1.5 eV of the Fermi level the density of states, per eV and atom and averaged over about 0.1 eV, is highest (1.55) at the lower end of that range. Within 1.5 eV of the Fermi level it is lowest (0.43) at −0.35 eV."]}, "run_times": {"this_property": ["Our DFT code, r²SCAN single point with density of states (16 atoms, 6×6×6 k-mesh, 11×11×11 k-mesh for the density of states): 28 s on 16 vCPUs (AMD EPYC)."]}}